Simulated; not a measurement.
{"formula": "Ca2ScPd3", "space_group": "P4/mmm", "property": "Bader charges", "method": {"name": "r²SCAN, with Bader's analysis of the density", "program": "our DFT code", "known_error": "In our tests on over 100 crystals, our DFT code's and VASP's mean charges of an element differed by 0.01 e in the median, and by about 0.3 e at most, in perchlorates, where our DFT code's match a calculation with all the electrons."}, "notes": ["A Bader charge is not an oxidation state: in a salt it's usually smaller, and in an alloy it also counts how the atoms share the space.", "Our own script averages the atoms' charges, and gives any maximum of the density on a bond between two like atoms of a non-metal or metalloid to those atoms.", "Electrons between the atoms, as in an electride, count as an atom's unless the density has a maximum there."], "structure": {"cell": {"a": 3.39, "c": 10.596}, "sites": [["Ca", "2g", 0, 0, 0.3291], ["Sc", "1a", 0, 0, 0], ["Pd", "1d", 0.5, 0.5, 0.5], ["Pd", "2h", 0.5, 0.5, 0.1396]], "relaxed_in": "r²SCAN", "starting_structure": "a calculated one from the Alexandria database"}, "values": {"mean_charges_e": {"Ca": 1.32, "Sc": 1.61, "Pd": -1.42}, "mean_basin_volumes_Å3": {"Ca": 13.6, "Sc": 10.9, "Pd": 27.9}}, "ground_state": {"method": "r²SCAN", "program": "our DFT code", "energy_above_hull_meV_per_atom": 9, "magnetic_order": "none"}, "run_times": {"this_property": ["Our DFT code, r²SCAN single point with Bader charges (6 atoms, 726 k-points): 13 s on 4 vCPUs (AMD EPYC)."]}}